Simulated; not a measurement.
{"formula": "Sr(NH3)2Br2", "space_group": "C2/m", "property": "spin–orbit splittings at the band edges", "method": {"name": "r²SCAN with spin–orbit coupling", "program": "dft", "known_error": "In our tests on 11 semiconductors with no atom heavier than tellurium, r²SCAN's split-off energies were typically 5% under the measured ones (in Carrier and Wei, arXiv:cond-mat/0403409), while its gaps are usually too narrow, and its spin splittings have had only one test against measurement (Sakano et al., arXiv:1205.3005)."}, "notes": ["The bands, and so the gap, were made self-consistent with spin–orbit coupling, with no atom moved.", "The crystal has an inversion, which with time reversal keeps every level twofold, so no band's spins are split.", "The remaining notes are on the crystal's structure and ground state.", "The gap in r²SCAN+rVV10 is typically 20 to 30% too narrow, by our tests."], "caution": "Some of these results are doubtful; see the notes after them.", "structure": {"cell": {"a": 13.46, "b": 4.52, "c": 6.128, "beta": 97.19}, "sites": [["Sr", "2a", 0, 0, 0], ["N", "4i", 0.137, 0, 0.3478], ["H", "4i", 0.2064, 0, 0.2975], ["H", "8j", 0.1342, 0.1786, 0.4483], ["Br", "4i", 0.387, 0, 0.1932]], "relaxed_in": "r²SCAN+rVV10", "starting_structure": "a calculated one from the Alexandria database"}, "values": {"r²SCAN_gap_without_the_coupling_eV": 5.0, "r²SCAN_gap_with_the_coupling_eV": 4.92, "valence_top_at": "Γ", "conduction_bottom_at": "Γ", "valence_spin_splitting_meV": 0, "valence_spin_splitting_coefficient_α_eV_Å": 0, "conduction_spin_splitting_meV": 0, "conduction_spin_splitting_coefficient_α_eV_Å": 0}, "ground_state": {"method": "r²SCAN+rVV10", "program": "dft", "energy_above_hull_meV_per_atom": 0, "magnetic_order": "none"}, "notes_on_the_results": {"notes": ["Without the coupling, the valence edge at Γ has three levels within 317 meV. With it, the second pair of levels there lies 227 meV lower than the first, and the third 601 meV lower. The closest fit to one threefold level has a split-off energy of 432 meV. That doesn't count as a value, since levels so far apart may be unrelated, and fit by chance.", "Without the coupling, the conduction edge isn't a threefold level that lies clear of the other bands, so it gets no split-off energy."]}, "run_times": {"this_property": ["r²SCAN single point, 2 runs (11 atoms): 3 s (50 k-points) and 6 s (216 k-points) on 4 vCPUs (AMD EPYC).", "r²SCAN single point with band energies (11 atoms, 50 k-points, bands at 108 k-points): 4 s on 16 vCPUs (AMD EPYC).", "r²SCAN single point with band energies (11 atoms, 50 k-points, bands at 11 k-points): 4 s on 4 vCPUs (AMD EPYC).", "r²SCAN+SOC single point with band energies (11 atoms, 50 k-points, with a search for the band edges over many further k-points): 7 s on 16 vCPUs (AMD EPYC).", "Together these used 3.8 vCPU-minutes."]}}